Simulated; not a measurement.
{"formula": "CsCaVO4", "space_group": "P2_1/m", "property": "electric field gradients and quadrupole couplings", "method": {"name": "r²SCAN", "program": "dft", "known_error": "In our tests on 74 crystals, 83 quadrupole couplings of various elements lay typically 10% from the measured ones, and within 25% four times in five, though small ones can be far off."}, "notes": ["The gradients are for atoms at rest. Vzz is the tensor's principal value of largest size. A coupling is the size of eQVzz/h, for the isotope's tabulated quadrupole moment Q (Stone, IAEA, INDC(NDS)-0833, 2021). A site's number counts its element's sites in the structure's order.", "The remaining notes are on the crystal's structure and ground state.", "In a chromate or an alkali metal's vanadate, the gap in r²SCAN can be too wide, as four were by 15 to 23% in our tests."], "caution": "Some of these results are doubtful; see the notes after them.", "structure": {"cell": {"a": 5.83, "b": 5.948, "c": 7.917, "beta": 107.26}, "sites": [["Cs", "2e", 0.2134, 0.25, 0.4347], ["Ca", "2e", 0.2913, 0.25, 0.957], ["V", "2e", 0.7486, 0.25, 0.8501], ["O", "2e", 0.9235, 0.25, 0.7106], ["O", "2e", 0.9442, 0.25, 0.0554], ["O", "4f", 0.4425, 0.5232, 0.1728]], "relaxed_in": "r²SCAN", "starting_structure": "a calculated one from the Alexandria database"}, "values": {"sites": {"Cs": {"Vzz_1e21_V_per_m2": -9.08, "asymmetry": 0.52, "isotope": "133Cs", "quadrupole_coupling_size_MHz": 0.753, "highest_NQR_line_MHz": 0.157}, "Ca": {"Vzz_1e21_V_per_m2": 1.52, "asymmetry": 0.65, "isotope": "43Ca", "quadrupole_coupling_size_MHz": 1.5, "highest_NQR_line_MHz": 0.308}, "V": {"Vzz_1e21_V_per_m2": -3.65, "asymmetry": 0.19, "Vzz_axis": "at 76° to its shortest bond (to O)", "isotope": "51V", "quadrupole_coupling_size_MHz": 4.59, "highest_NQR_line_MHz": 0.981}, "O1": {"Vzz_1e21_V_per_m2": 1.02, "asymmetry": 0.38, "isotope": "17O", "quadrupole_coupling_size_MHz": 0.633, "highest_NQR_line_MHz": 0.185}, "O2": {"Vzz_1e21_V_per_m2": -0.76, "asymmetry": 0.82, "isotope": "17O", "quadrupole_coupling_size_MHz": 0.471, "highest_NQR_line_MHz": 0.128}, "O3": {"Vzz_1e21_V_per_m2": 1.42, "asymmetry": 0.42, "isotope": "17O", "quadrupole_coupling_size_MHz": 0.876, "highest_NQR_line_MHz": 0.254}}}, "ground_state": {"method": "r²SCAN", "program": "dft", "energy_above_hull_meV_per_atom": 0, "magnetic_order": "none"}, "notes_on_the_results": {"notes": ["By Löwdin's projections, V's d orbitals hold 3.33 electrons, and dxy + dx²−y² − (dxz + dyz)/2 − dz² is −0.04, with z along the axis of Vzz. These counts move charge from anions to cations, so they compare only between sites with like neighbours, and to about 0.03 electron. A positive imbalance makes Vzz more positive, but uneven p orbitals, which aren't counted, often outweigh it.", "Where the asymmetry is near 1, Vzz's sign and axis say little."]}, "run_times": {"this_property": ["r²SCAN single point with electric field gradients (14 atoms, 160 k-points): 7 s on 16 vCPUs (AMD EPYC).", "r²SCAN single point (14 atoms, 160 k-points): 14 s on 16 vCPUs (AMD EPYC).", "Together these used 5.6 vCPU-minutes."]}}